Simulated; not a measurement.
{"formula": "CdSb", "space_group": "Pbca", "property": "relaxed structure and ground state", "method": {"name": "rev-vdW-DF2", "program": "VASP 6.6.1", "in_general": "The crystal is relaxed with density functional theory in VASP, a plane-wave PAW code, using rev-vdW-DF2, a nonlocal van der Waals functional, with spin. DFT starts from a learned potential's guess (PET-MAD or PET-OMat) where that lies near the starting structure, and from the starting structure too where the guess goes far. A few collinear magnetic orders are tried wherever a moment survives, and the relaxation keeps the starting symmetry unless such an order lowers it. All this is at 0 K, for perfectly ordered crystals, without zero-point energy, spin–orbit coupling or a Hubbard U. VASP gives the energies, forces and stresses, and our own optimiser moves the atoms and the cell, with the stress corrected for the finite cutoff."}, "values": {"volume_Å3_per_atom": 29.45, "density_g_per_cm3": 6.6, "formation_energy_eV_per_atom": -0.024, "band_gap_eV": 0.0, "magnetic_order": "none"}, "structure": {"cell": {"a": 6.553, "b": 8.339, "c": 8.622}, "sites": [["Cd", "8c", 0.0475, 0.1215, 0.1333], ["Sb", "8c", 0.1398, 0.5743, 0.8958]], "relaxed_in": "rev-vdW-DF2", "starting_structure": "a measured one from the Crystallography Open Database", "before_relaxation": {"space_group": "Pbca", "cell": {"a": 6.471, "b": 8.253, "c": 8.526}, "sites": [["Cd", "8c", 0.044, 0.119, 0.128], ["Sb", "8c", 0.136, 0.572, 0.892]]}}, "measured": ["Measured at an unlisted temperature: a = 6.471 Å, b = 8.253 Å and c = 8.526 Å (Wyckoff, Crystal Structures, volume 1, 1963; COD 9008881). The relaxed volume is 3.5% larger. In the measured cell, the relaxed fractional coordinates put every atom within 0.06 Å of its measured place."], "notes_on_the_results": {"notes": ["Relaxed CdSb: space group Pbca, 16 atoms in the primitive cell, 29.45 Å³ per atom, 6.60 g/cm³", "Neighbours: Cd has 4 Sb at 2.83 to 3.14 Å and 1 Cd at 3.13 Å. Sb has 4 Cd at 2.83 to 3.14 Å and 1 Sb at 2.85 Å.", "Formation energy: −0.024 eV per atom, from hcp Cd (space group P6_3/mmc) and rhombohedral Sb (space group R-3m).", "Magnetism: no moments. No lower state came from starting with parallel spins.", "Band gap (rev-vdW-DF2): none, or under 0.05 eV, as the valence and conduction bands touch or nearly do. The density of states at the Fermi level, averaged over about 0.1 eV, is under 0.02 per eV per atom."]}, "run_times": {"this_calculation": ["VASP, rev-vdW-DF2 single point, 4 runs (16 atoms): from 84 s (3×3×3 k-mesh, spin-polarised, light settings) to 2.7 min (96 k-points) on 32 vCPUs (AMD EPYC), summing to 7.8 min.", "The learned potential PET-OMat, finite-difference Hessian to precondition DFT's relaxation (16 atoms): 16 s on 4 vCPUs (AMD EPYC).", "VASP, rev-vdW-DF2 relaxation (16 atoms, 54 k-points, 3 steps): 5.6 min on 32 vCPUs (AMD EPYC).", "VASP, rev-vdW-DF2 single point with band energies (16 atoms, 54 k-points, bands at 314 k-points): 27 min on 32 vCPUs (Intel Xeon).", "Together these used 21 vCPU-hours."]}}